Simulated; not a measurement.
{"material": "amorphous Ta₇₁Bi₂₉ oxide", "nominal_atomic_percent": {"Bi": 9.03, "O": 68.85, "Ta": 22.12}, "how_its_cells_were_made": "The learned potential PET-MAD-S 1.6 cooled 6 melts of about 100 atoms (starting temperature 4300 to 4500 K) at 94 to 99 K/ps, with its pressure corrected to DFT's, to 45% of their starting temperature, and then to 300 K in a few ps. VASP, in r²SCAN+rVV10 without spin, then relaxed each glass's atoms and volume at 0 K. Springs kept the hot anions from pairing. So fast a quench leaves more disorder than a real glass has, and the composition may really crystallise or unmix.", "cell": "Number 4 of 6. One cell's values scatter about the glass's.", "atoms_in_the_cell": {"Bi": 9, "O": 66, "Ta": 21}, "structure": {"method": "A learned potential's quench, last relaxed in r²SCAN+rVV10 by our DFT code.", "cubic_cell_side_angstrom": 11.26, "positions_angstrom": {"Bi": [[0.09, 5.1, 9.95], [8.0, 7.32, 6.08], [6.29, 6.94, 2.13], [2.28, 0.35, 1.18], [3.52, 8.97, 3.32], [6.07, 10.65, 1.2], [5.15, 8.14, 9.09], [1.61, 7.61, 7.59], [3.12, 5.22, 3.21]], "O": [[10.17, 0.41, 8.73], [4.67, 3.85, 10.28], [9.08, 9.11, 10.55], [10.47, 6.38, 3.26], [4.64, 10.25, 4.9], [0.73, 6.78, 0.07], [1.94, 5.57, 7.92], [7.75, 10.14, 5.63], [9.64, 2.74, 10.17], [2.94, 2.98, 8.5], [9.77, 10.87, 2.78], [9.41, 9.2, 7.83], [10.89, 1.91, 4.03], [3.16, 7.8, 9.88], [5.89, 0.92, 5.75], [10.9, 6.96, 8.59], [7.38, 3.14, 5.09], [3.81, 0.96, 10.22], [5.54, 9.87, 10.34], [0.07, 10.76, 0.06], [5.58, 1.77, 8.17], [10.5, 8.43, 1.57], [4.68, 7.05, 4.0], [0.46, 7.08, 5.84], [4.77, 3.41, 6.39], [4.7, 5.57, 7.9], [9.2, 3.87, 3.19], [4.09, 11.22, 2.47], [3.66, 6.35, 1.31], [6.09, 8.3, 6.41], [8.32, 6.34, 1.67], [1.1, 9.44, 4.08], [10.79, 4.71, 1.12], [1.35, 0.54, 3.04], [3.62, 7.87, 6.69], [5.83, 2.2, 3.09], [1.78, 3.32, 6.06], [5.16, 8.9, 1.89], [4.57, 10.42, 7.83], [2.39, 8.98, 1.23], [1.28, 3.69, 3.26], [8.15, 1.58, 7.21], [2.06, 4.57, 10.71], [1.19, 1.92, 10.15], [3.42, 1.87, 4.34], [7.0, 4.14, 7.96], [7.26, 4.04, 10.57], [5.9, 6.53, 10.34], [7.81, 7.02, 8.33], [6.74, 11.02, 3.4], [7.06, 10.65, 7.99], [2.94, 2.41, 1.05], [10.01, 11.24, 5.77], [6.62, 1.17, 10.45], [3.36, 5.41, 5.46], [7.43, 8.08, 3.81], [7.93, 9.51, 1.68], [1.86, 6.95, 3.33], [6.25, 4.9, 3.01], [9.96, 9.01, 4.41], [6.55, 5.87, 5.78], [10.98, 1.99, 1.14], [9.0, 0.52, 0.09], [9.53, 6.46, 10.64], [1.2, 0.52, 5.56], [7.83, 2.49, 1.58]], "Ta": [[7.31, 3.45, 3.26], [2.49, 7.39, 0.32], [2.94, 2.96, 10.51], [8.94, 11.13, 7.33], [3.14, 4.18, 7.14], [10.84, 3.24, 2.46], [5.26, 0.33, 9.29], [4.96, 0.85, 4.01], [1.54, 2.11, 4.65], [10.77, 1.17, 10.39], [8.2, 9.78, 3.7], [10.05, 6.54, 1.3], [6.56, 2.74, 6.8], [9.69, 10.04, 0.82], [7.95, 2.35, 11.02], [9.3, 7.81, 9.15], [5.87, 10.28, 6.42], [4.79, 6.61, 5.89], [0.22, 7.67, 4.14], [5.93, 4.9, 9.43], [11.18, 10.96, 4.26]]}}, "density": {"method": "The volume that VASP's r²SCAN+rVV10 gave after the learned potential's quench.", "known_error": "It was 4% from the measured density (root mean square) in 45 oxide glasses and dense films.", "g_per_cm3": 7.84}, "thermal_conductivity": {"method": "Calculated by the harmonic theory of Allen and Feldman, in r²SCAN+rVV10 without spin, by our plane-wave PAW DFT code. That relaxed the cell's atoms again at its volume, to 0.003 eV/Å, and found its force constants by perturbation theory, at 500 eV and Γ. They were interpolated to 4×4×4 wavevectors, with the long-ranged forces of the Born charges. A mode's diffusivity sums its couplings to the others by the heat flux, and we gave that sum's delta function a Gaussian's standard deviation of 1 meV, which is four spacings of the lower half of the modes. The modes have Bose–Einstein statistics, and the structure is frozen at every temperature. Anharmonicity, the long free paths of sound waves, any electrons' heat and a film's interfaces are left out.", "known_error": "It usually reads low, and it failed its check on films. For about 55 bulk oxide glasses at room temperature, it gave a median 0.8 of the measured value, and 0.65 to 1.1 for eight in ten. About a quarter of those were measured as diffusivities, which we multiplied by our own heat capacities. For 19 oxide and nitride films the median was 0.8 too, but that range was 0.5 to 1.6, and it predicted the changes between one laboratory's films no better than assuming none. In–Zn and In–Ga–Zn oxides read 0.45 to 0.75, and no oxide of Hf or Zr could be checked. Other temperatures are nearly unchecked, and the cold values can be much lower still, as Si₃N₄'s was at 100 K.", "cautions": ["Some of these results are doubtful; see the notes after them."], "at_300_k_w_per_m_k": 0.634, "along_x_y_and_z_at_300_k_w_per_m_k": [0.657, 0.583, 0.662], "by_temperature_w_per_m_k": {"100 K": 0.336, "150 K": 0.447, "200 K": 0.529, "250 K": 0.59, "300 K": 0.634, "400 K": 0.691, "500 K": 0.724, "600 K": 0.744}, "notes_on_the_results": {"cautions": ["In this cell, some interpolated modes away from Γ are imaginary, and are left out."]}}, "dielectric_response": {"method": "Perturbation theory in r²SCAN+rVV10 by our DFT code, on a shifted 2×2×2 mesh, with the ions' part from the harmonic modes at Γ. One soft mode can dominate that part in a cell.", "known_error": "These weren't themselves checked against measurements. In 356 oxide cells both constants were a median 2% above those of a method in VASP, whose static constant erred by about 25% against measured oxides. That one was 1.6 to 1.8 times too high for five of nine films with much La or Zr, and only 0.4 to 0.6 of the four highest measured constants, those of Nb₂O₅, SrTa₂O₆, LaLuO₃ and a bismuth borate.", "electronic_dielectric_constant": 4.52, "static_dielectric_constant": 37.7, "mean_born_charges_e": {"Bi": 4.47, "O": -2.6, "Ta": 6.26}}, "run_times": ["r²SCAN+rVV10 relaxation, perturbation theory with a field and Allen–Feldman sums in our DFT code (96 atoms): 708 s on 16 vCPUs (AMD EPYC)."]}